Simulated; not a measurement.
{"formula": "K2UW2O10", "space_group": "Pnma", "property": "relaxed structure and formation energy", "method": {"name": "r²SCAN", "program": "dft", "known_error": "On compounds of Pa to Cm in our tests, with or without rVV10, it missed over 50 measured formation enthalpies by 0.07 to 0.08 eV per atom and 147 volumes by 2.2% on average. Its competing phases and elements may have used any of our builds. Put on one zero, their energies agreed within 0.13 meV per atom in nine of ten, but about one magnetic run in fifty ended in another state."}, "notes": ["A learned potential took the relaxation's first steps, and DFT finished it. No distortion of lower symmetry was looked for, except any that an order of spins or orbitals brings, so the crystal may be unstable against one.", "The values with spin–orbit coupling rest on a further run, with no atom moved. All the others leave it out. With Pa to Cm we haven't tested the coupling's effect on the formation energy against measurement, and it can differ much between functionals and between programs.", "The hull is built from a list of measured and predicted phases of these elements, in the same method. Most of those were relaxed by a learned potential and then loosely by DFT, which in a few left the potential's cell as it was.", "In our tests the cohesive energies of 22 transition metals missed by 0.4 eV per atom on average, and a compound carries its elements' errors in proportion.", "In our tests the cohesive energies of Th to Cm missed by up to 1 eV per atom.", "A label such as K1 counts that element's sites, in the structure's order.", "The formation energy is relative to bcc K, α-U, bcc W and O₂ molecules.", "Our list of phases has no other structure of this formula, so none was compared.", "Uranium has no stable isotope, so this crystal is radioactive.", "Where empty 5f levels set the gap, that in r²SCAN can be far narrower than a hybrid functional's, and we haven't tested it against measurement.", "With spin–orbit coupling a gap in r²SCAN is usually too narrow, so it needn't be nearer the real one than the gap without."], "caution": "Some of these results are doubtful; see the notes after them.", "values": {"formation_energy_eV_per_atom": -2.648, "energy_above_hull_meV_per_atom": 0, "cohesive_energy_eV_per_atom": 6.08, "band_gap_eV": 2.47, "gap_is_direct": false, "least_direct_gap_eV": 2.52, "density_g_per_cm3": 6.08, "volume_Å3_per_atom": 15.35, "magnetic_order": "none", "formation_energy_with_spin_orbit_eV_per_atom": -2.649, "band_gap_with_spin_orbit_eV": 2.14, "least_direct_gap_with_spin_orbit_eV": 2.18, "dimensions_of_bonding": 3, "is_polar": false, "nearest_neighbours_Å": {"W–O": 1.74, "U–O": 1.81, "K–O": 2.67}, "neighbours": {"K1": "8 O at 2.67 to 3.28 Å [2 more O at 3.64 Å]", "K2": "9 O at 2.73 to 3.54 Å [5 more O at 4.01 to 4.11 Å]", "U": "7 O (2 at 1.81 and 5 at 2.29 to 2.51 Å, the nearest two 179° apart) [distorted UO₇ pentagonal bipyramid]", "W": "6 O (5 at 1.74 to 1.98 and 1 at 2.24 Å) [WO₆ octahedron, uneven bonds, angles 75 to 102°]", "O1": "2 W at 1.92 Å (171° apart) and 2 K at 2.93 and 3.31 Å", "O2 and O3": "1 U at 1.81 Å and 2 K at 2.70 to 3.01 Å", "O4": "2 W at 1.98 Å (143° apart), 1 U at 2.51 Å and 1 K at 3.28 Å", "O5": "1 W at 1.95 Å and 2 U at 2.29 and 2.37 Å", "O6": "2 W at 1.83 and 2.24 Å (105° apart) and 2 K at 2.73 and 2.82 Å", "O7": "1 W at 1.74 Å and 4 K (2 at 2.67 to 2.75 and 2 at 3.54 to 3.64 Å)"}, "shortest_distances_of_other_pairs_Å": {"W–W": 3.25, "U–W": 3.54, "K–W": 3.62, "K–K": 3.81, "U–U": 3.82, "K–U": 3.95}, "lowest_mixture_of_other_formulas": [{"formula": "K2U2WO10", "space_group": "P2_1/c", "share_of_atoms": 0.5, "formation_energy_eV_per_atom": -2.893, "structure_is_from": "the Materials Project"}, {"formula": "K2W4O13", "space_group": "P1", "share_of_atoms": 0.317, "formation_energy_eV_per_atom": -2.369, "structure_is_from": "the Materials Project"}, {"formula": "K2W2O7", "space_group": "P2_1/c", "share_of_atoms": 0.183, "formation_energy_eV_per_atom": -2.396, "structure_is_from": "the Materials Project"}], "energy_above_that_mixture_meV_per_atom": -12}, "measured": ["Measured at an unlisted temperature: a = 13.946 Å, b = 7.588 Å and c = 8.616 Å (Obbade et al., Journal of Solid State Chemistry 172, 305, 2003; COD 1531961). The relaxed volume is 1.1% larger. In the measured cell, the relaxed fractional coordinates put every atom within 0.06 Å of its measured place.", "Measured: volume 15.20 Å³/atom (diffraction)."], "structure": {"cell": {"a": 14.103, "b": 7.577, "c": 8.622}, "sites": [["K", "4c", 0.1949, 0.25, 0.1519], ["K", "4c", 0.2821, 0.25, 0.6706], ["U", "4c", 0.4957, 0.25, 0.0261], ["W", "8d", 0.0734, 0.502, 0.855], ["O", "4c", 0.0809, 0.25, 0.8676], ["O", "4c", 0.1223, 0.25, 0.4423], ["O", "4c", 0.3693, 0.25, 0.9894], ["O", "4c", 0.4635, 0.25, 0.3124], ["O", "8d", 0.0161, 0.0281, 0.651], ["O", "8d", 0.0769, 0.534, 0.0655], ["O", "8d", 0.1926, 0.5307, 0.8099]], "relaxed_in": "r²SCAN", "before_relaxation": {"source": "a measured one from the Crystallography Open Database", "space_group": "Pnma", "cell": {"a": 13.946, "b": 7.588, "c": 8.616}, "sites": [["K", "4c", 0.1936, 0.25, 0.1508], ["K", "4c", 0.2827, 0.25, 0.6715], ["U", "4c", 0.4962, 0.25, 0.0272], ["W", "8d", 0.0727, 0.5017, 0.8544], ["O", "4c", 0.0828, 0.25, 0.8676], ["O", "4c", 0.1247, 0.25, 0.4441], ["O", "4c", 0.368, 0.25, 0.9934], ["O", "4c", 0.4668, 0.25, 0.3081], ["O", "8d", 0.0156, 0.029, 0.6508], ["O", "8d", 0.0776, 0.5353, 0.0652], ["O", "8d", 0.1923, 0.5329, 0.8087]]}}, "notes_on_the_results": {"notes": ["Through its 7 O, U shares edges with 2 U and 2 W, and corners with 2 W. Through its 6 O, W shares edges with 1 U and 1 W, and corners with 1 U and 2 W (W–O–W 143 to 171°). That count leaves out K.", "The relaxed crystal is itself among the listed phases, one from the Materials Project, and the Materials Project or the COD lists a sample in its space group.", "No moments survive from a start with parallel spins.", "The band gap is indirect, from the zone-boundary point k = (0.5, 0, 0.5) to Γ. The least direct gap lies at the zone-boundary point k = (0.5, 0, 0.5). Here k is in the reciprocal axes of the conventional cell.", "Its band edges weren't searched for again with spin–orbit coupling, so its gap with that may be too wide."]}, "run_times": {"relaxation_and_ground_state": ["The learned potential PET-OMat, first guess at the structure, which DFT may not use (60 atoms): 16 s on 4 vCPUs (AMD EPYC).", "r²SCAN single point, 2 runs (60 atoms): 31 s (48 k-points) and 35 s (12 k-points, spin-polarised) on 16 vCPUs (AMD EPYC).", "r²SCAN single point (60 atoms, 8 k-points): 20 s on 4 vCPUs (AMD EPYC).", "r²SCAN relaxation (60 atoms, 12 k-points, 11 steps): 3.1 min on 16 vCPUs (AMD EPYC).", "r²SCAN single point with band energies, 2 runs (60 atoms, 12 k-points): 25 s (bands at 20 k-points) and 46 s (bands at 51 k-points) on 16 vCPUs (AMD EPYC).", "r²SCAN+SOC single point with band energies (60 atoms, 8 k-points, bands at 12 k-points): 63 s on 16 vCPUs (Intel Xeon).", "Together these used 1.8 vCPU-hours."]}}